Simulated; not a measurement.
{"formula": "Ba2SrNp3N8", "space_group": "R3m", "property": "Mössbauer parameters", "of": {"nucleus": "237Np"}, "method": {"name": "r²SCAN", "program": "dft", "known_error": "In our tests its isomer shifts missed 6 measured ones by 6 mm/s on average, of a range of 92."}, "notes": ["The parameters are for atoms at rest. They are calculated with harder PAW data than usual. Velocities are for the γ ray of 59.54 keV. The coupling is eQVzz, for the ground level's tabulated quadrupole moment Q of +3886 mb (Stone, IAEA, INDC(NDS)-0833, 2021).", "The isomer shift is against NpAl₂, from the density at the nucleus by a straight line that is fitted to the measured shifts of 6 sites. So few sites, of which only one is in a metal, make the known error itself unsure. The one of Np(VI) was missed by 16 mm/s when it was left out of the fit. We haven't compared this nucleus's calculated couplings with measured ones.", "Spin–orbit coupling is left out, which can move the gradients at and beside Np. In our tests it moved some heavy elements' by next to nothing, and Bi's in Bi₂Se₃ by over half.", "The gradients are those of the magnetic state, whose order, uneven filling of the orbitals or slight distortion can give a site a gradient or an asymmetry that the structure's symmetry forbids.", "The remaining notes are on the crystal's structure and ground state.", "A partly filled 5f shell has several states in r²SCAN, and a calculation can end in one that is up to 0.1 eV per atom above the lowest, with another gap and another ranking of the magnetic orders.", "The ground state's moments on neptunium are the spins alone, without the orbital moments that spin–orbit coupling brings. The real moments on neptunium, and their order, may be quite different, or they may vanish.", "r²SCAN puts the filled 5f levels of neptunium too high and the empty ones too low, so the real gap may be much wider than r²SCAN's.", "With spin–orbit coupling a gap in r²SCAN is usually too narrow, so it needn't be nearer the real one than the gap without.", "r²SCAN can choose the wrong magnetic order, or give one to a crystal that really has none."], "caution": "The crystal's structure or ground state is in some doubt; see the notes after the results.", "values": {"sites": {"Np": {"isomer_shift_mm_per_s": -45, "quadrupole_coupling_mm_per_s": null}}}, "structure": {"cell": {"a": 6.98, "c": 18.826}, "sites": [["Ba", "3a", 0, 0, 0], ["Ba", "3a", 0, 0, 0.3812], ["Sr", "3a", 0, 0, 0.5976], ["Np", "9b", 0.1666, 0.8334, 0.8333], ["N", "3a", 0, 0, 0.2241], ["N", "3a", 0, 0, 0.7754], ["N", "9b", 0.1413, 0.8587, 0.1129], ["N", "9b", 0.1928, 0.8072, 0.5551]], "relaxed_in": "r²SCAN", "starting_structure": "a calculated one from the Alexandria database"}, "ground_state": {"method": "r²SCAN", "program": "dft", "energy_above_hull_meV_per_atom": 79, "magnetic_order": "ferrimagnetic", "kind_of_order_is_decided_in_this_method": false}, "notes_on_the_results": {"notes": ["At Np the calculation gives a quadrupole coupling eQVzz of −135.16 mm/s, from Vzz = −69.1 and η = 0.90 to 0.92, with Vzz in 10²¹ V/m².", "No quadrupole coupling is given as a value, since the f shell may be partly filled, and this calculation can't be relied on for which of its orbitals are filled.", "No hyperfine field is given, since at Np it usually comes mostly from the 5f electrons' orbital moment, which needs spin–orbit coupling.", "The remaining notes are on the crystal's structure and ground state.", "The magnetic order is undecided, since the lowest states are too close to rank with confidence."]}, "run_times": {"this_property": ["r²SCAN single point with electric field gradients (14 atoms, 162 k-points, spin-polarised, 800 eV cutoff): 4.6 min on 16 vCPUs (Intel Xeon)."]}}